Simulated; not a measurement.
{"formula": "Mn3CoAl4", "space_group": "P4/mmm", "property": "vacancy", "of": {"defect": "Al vacancy", "site": ["Al", "2h", 0.5, 0.5, 0.3947], "ends_as": "Co on Al's site beside a vacancy of Co", "charge": 0}, "method": {"name": "r²SCAN supercell, relaxed in a fixed cell", "program": "dft", "known_error": "In 25 pure metals the vacancy's energy was 0.3 eV from the measured one on average and up to 1.1 eV off; no alloy or metallic compound was checked, and of magnetic compounds only two oxides, whose O vacancies were 0.3 and 0.9 eV too high."}, "notes": ["It is in a ferrimagnetic supercell of 96 atoms that repeats every 10.1 Å.", "In the compound the chemical potential of Al is at most its element's, and wherever it is lower, the vacancy costs less by as much.", "An element's sites are numbered in the order in which the structure lists them.", "The remaining notes are on the crystal's structure and ground state.", "r²SCAN puts the magnetic metals Cr, Fe and Co too low in energy beside many of their compounds, so one that has been made can seem unstable, most of all where that element is among its competing phases.", "r²SCAN can give a metal moments that are too large, or that the real one lacks, and can choose the wrong order.", "r²SCAN's large moments on Mn made several metals' volumes over 5% too large in our tests."], "values": {"formation_energy_with_its_atom_put_in_its_element_eV": 2.27, "the_same_with_no_atom_moved_eV": 3.19, "element_as": "fcc Al (space group Fm-3m)", "change_of_net_moment_muB": 4.9}, "structure": {"cell": {"a": 2.814, "c": 13.357}, "sites": [["Mn", "1a", 0, 0, 0], ["Mn", "2g", 0, 0, 0.2646], ["Co", "1b", 0, 0, 0.5], ["Al", "2h", 0.5, 0.5, 0.1334], ["Al", "2h", 0.5, 0.5, 0.3947]], "relaxed_in": "r²SCAN", "starting_structure": "a calculated one from the Alexandria database"}, "ground_state": {"method": "r²SCAN", "program": "dft", "energy_above_hull_meV_per_atom": 10, "magnetic_order": "ferrimagnetic"}, "notes_on_the_results": {"notes": ["Of the sites that DFT relaxed, the cheapest is Al2.", "Relaxing moves the nearest atoms: 4 Co by between 2.34 Å inwards and 0.02 Å outwards; 4 Mn by 0.03 Å inwards on average; 5 Al by 0.06 Å inwards on average. One Co atom moves into the empty site and leaves its own, so the defect is an antisite beside a vacancy of Co. The distances that shorten by 0.4 Å or more, to under 3.6 Å, are 2 Co–Mn from 4.22 to 2.55 Å, 1 Co–Mn from 3.14 to 2.56 Å, 1 Co–Mn from 5.07 to 2.57 Å, 1 Co–Co from 3.98 to 2.50 Å, 2 Al–Co from 4.67 to 2.83 Å and 1 Al–Co from 5.29 to 3.42 Å.", "A learned potential (PET-OMat) gave DFT its first guesses. It also pushed the atoms around this vacancy to look for other minima, and the lowest that it reached in that way led DFT to the form that counts. Such a search can miss a still lower one. Also relaxed: Al1, 0.55 eV higher (its largest move is Mn's 0.04 Å); Al2 from its first guess, 0.87 eV higher (its largest move is Al's 0.06 Å). That comparison is only on the relaxation's coarser k-points."]}, "run_times": {"this_property": ["The learned potential PET-OMat, relaxations of a supercell with a vacancy (95 atoms, 2 defect positions): 48 s on 16 vCPUs (Intel Xeon).", "r²SCAN relaxation in a fixed cell, 4 runs (18 k-points, spin-polarised, 4 steps): from 2.9 min to 9.6 min (both of those: 95 atoms) on 16 vCPUs, summing to 22 min.", "r²SCAN single point, 3 runs (spin-polarised): from 1.9 min (8 atoms, 1,680 k-points) to 6.8 min (95 atoms, 18 k-points) on 16 vCPUs (Intel Xeon), summing to 14 min.", "r²SCAN single point (8 atoms, 216 k-points, spin-polarised): 30 s on 4 vCPUs (Intel Xeon).", "r²SCAN single point (95 atoms, 140 k-points, spin-polarised): 20 min on 32 vCPUs (Intel Xeon).", "Together these used 20 vCPU-hours.", "Its runs, timed or not, include those on the perfect crystal, but not any shared ones behind its element's energy."]}}